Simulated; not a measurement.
{"formula": "Ba2YZrO6", "space_group": "Fm-3m", "property": "electric field gradients and quadrupole couplings", "method": {"name": "r²SCAN", "program": "dft", "known_error": "In our tests on 74 crystals, none a known magnet or with a U, 83 quadrupole couplings lay typically 10% from the measured ones, but small ones can be far off, and in four salts with nearly degenerate d orbitals Fe's Mössbauer splittings were mostly 1.6 to 3 times too large."}, "notes": ["The gradients are for atoms at rest. Vzz is the tensor's principal value of largest size. A coupling is the size of eQVzz/h, for the isotope's tabulated quadrupole moment Q (Stone, IAEA, INDC(NDS)-0833, 2021).", "The gradients are those of the magnetic state, whose order, uneven filling of the orbitals or slight distortion can give a site a gradient or an asymmetry that the structure's symmetry forbids. Where it makes a site's atoms differ, the largest is given. An NQR line leaves out the hyperfine field of that order, which would split it.", "The remaining notes are on the crystal's structure and ground state.", "r²SCAN can give a metal moments that are too large, or that the real one lacks, and can choose the wrong order."], "caution": "The crystal's structure or ground state is in some doubt; see the notes after the results.", "values": {"sites": {"Ba": {"Vzz_1e21_V_per_m2": 0.0}, "Y": {"Vzz_1e21_V_per_m2": 0.0}, "Zr": {"Vzz_1e21_V_per_m2": 0.0}, "O": {"Vzz_1e21_V_per_m2": -4.58, "asymmetry": 0.0, "Vzz_axis": "along ⟨100⟩ (along its bonds to Y and Zr)", "isotope": "17O", "quadrupole_coupling_size_MHz": 2.84, "highest_NQR_line_MHz": 0.851}}}, "structure": {"cell": {"a": 8.627}, "sites": [["Ba", "8c", 0.25, 0.25, 0.25], ["Y", "4a", 0, 0, 0], ["Zr", "4b", 0.5, 0.5, 0.5], ["O", "24e", 0.258, 0, 0]], "relaxed_in": "r²SCAN", "starting_structure": "a calculated one from the Materials Project"}, "ground_state": {"method": "r²SCAN", "program": "dft", "energy_above_hull_meV_per_atom": 92, "magnetic_order": "ferromagnetic"}, "notes_on_the_results": {"notes": ["Among the atoms of O, Vzz lies along 3 different directions.", "By Löwdin's projections, O's p orbital along the axis of Vzz holds 1.70 electrons, and the two across it 1.62 each on average. These counts move charge from anions to cations, so they compare only between sites with like neighbours, and to about 0.03 electron. In our tests an imbalance of under 0.2 electron followed the gradient poorly.", "The remaining notes are on the crystal's structure and ground state.", "The crystal's carriers and moments are those of holes in its anions' p bands. A functional without exact exchange spreads such holes too far, and so can a hybrid on the same symmetric structure. A real crystal would probably trap them, on single anions or in bonds between two, and not be a magnetic metal."]}, "run_times": {"this_property": ["r²SCAN single point with electric field gradients, 2 runs (10 atoms, spin-polarised): 16 s (11×11×11 k-mesh) and 34 s (14×14×14 k-mesh) on 16 vCPUs (Intel Xeon).", "r²SCAN single point (10 atoms, 8×8×8 k-mesh, spin-polarised): 29 s on 4 vCPUs (Intel Xeon).", "Together these used 15 vCPU-minutes."]}}